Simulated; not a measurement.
{"formula": "Pb2MnWO6", "space_group": "Pnma", "property": "electric field gradients and quadrupole couplings", "method": {"name": "r²SCAN+U (U = 1.7 eV on Mn and 3 eV on W)", "program": "dft", "known_error": "In our tests on 74 crystals, none a known magnet or with a U, 83 quadrupole couplings lay typically 10% from the measured ones, but small ones can be far off, and in four salts with nearly degenerate d orbitals Fe's Mössbauer splittings were mostly 1.6 to 3 times too large."}, "notes": ["The gradients are for atoms at rest. Vzz is the tensor's principal value of largest size. A coupling is the size of eQVzz/h, for the isotope's tabulated quadrupole moment Q (Stone, IAEA, INDC(NDS)-0833, 2021). A site's number counts its element's sites in the structure's order.", "Spin–orbit coupling is left out, which can move the gradients at and beside Pb and W. In our tests it moved some heavy elements' by next to nothing, and Bi's in Bi₂Se₃ by over half.", "We haven't compared a gradient at Pb and W with measurement, so the known error doesn't cover it.", "The gradients are those of the magnetic state, whose order, uneven filling of the orbitals or slight distortion can give a site a gradient or an asymmetry that the structure's symmetry forbids. Where it makes a site's atoms differ, the largest is given. An NQR line leaves out the hyperfine field of that order, which would split it.", "The remaining notes are on the crystal's structure and ground state.", "In our tests on oxides, the gap in r²SCAN with a U missed measured ones by 0.5 eV on average, and was about as often too wide as too narrow.", "r²SCAN+U can choose the wrong magnetic order, or give one to a crystal that really has none."], "caution": "Some of these results are doubtful; see the notes after them.", "structure": {"cell": {"a": 11.76, "b": 7.984, "c": 5.877}, "sites": [["Pb", "8d", 0.1505, 0.0064, 0.2059], ["Mn", "4c", 0.3856, 0.25, 0.2374], ["W", "4c", 0.1154, 0.25, 0.7505], ["O", "4c", 0.0062, 0.25, 0.9833], ["O", "4c", 0.0174, 0.25, 0.5142], ["O", "4c", 0.2332, 0.25, 0.0428], ["O", "4c", 0.252, 0.25, 0.565], ["O", "8d", 0.1396, 0.0131, 0.788]], "relaxed_in": "r²SCAN+U (U = 1.7 eV on Mn and 3 eV on W)", "starting_structure": "a calculated one from the Materials Project"}, "values": {"sites": {"Pb": {"Vzz_1e21_V_per_m2": -23.0, "asymmetry": 0.54}, "Mn": {"Vzz_1e21_V_per_m2": 3.53, "asymmetry": 0.67, "Vzz_axis": "at 89° to its shortest bond (to O)", "isotope": "55Mn", "quadrupole_coupling_size_MHz": 28.1, "highest_NQR_line_MHz": 7.87}, "W": {"Vzz_1e21_V_per_m2": -17.7, "asymmetry": 0.97}, "O1": {"Vzz_1e21_V_per_m2": -1.61, "asymmetry": 0.78, "isotope": "17O", "quadrupole_coupling_size_MHz": 0.998, "highest_NQR_line_MHz": 0.274}, "O2": {"Vzz_1e21_V_per_m2": -1.54, "asymmetry": 0.52, "isotope": "17O", "quadrupole_coupling_size_MHz": 0.954, "highest_NQR_line_MHz": 0.273}, "O3": {"Vzz_1e21_V_per_m2": -1.88, "asymmetry": 0.62, "isotope": "17O", "quadrupole_coupling_size_MHz": 1.16, "highest_NQR_line_MHz": 0.328}, "O4": {"Vzz_1e21_V_per_m2": -1.27, "asymmetry": 0.05, "isotope": "17O", "quadrupole_coupling_size_MHz": 0.787, "highest_NQR_line_MHz": 0.236}, "O5": {"Vzz_1e21_V_per_m2": 2.49, "asymmetry": 0.42, "isotope": "17O", "quadrupole_coupling_size_MHz": 1.54, "highest_NQR_line_MHz": 0.448}}}, "ground_state": {"method": "r²SCAN+U", "program": "dft", "energy_above_hull_meV_per_atom": 0, "magnetic_order": "antiferromagnetic"}, "notes_on_the_results": {"notes": ["By Löwdin's projections, Mn's d orbitals hold 5.21 electrons, and dxy + dx²−y² − (dxz + dyz)/2 − dz² is +0.02, with z along the axis of Vzz. These counts move charge from anions to cations, so they compare only between sites with like neighbours, and to about 0.03 electron. A positive imbalance makes Vzz more positive, but uneven p orbitals, which aren't counted, often outweigh it.", "Where the asymmetry is near 1, Vzz's sign and axis say little."]}, "run_times": {"this_property": ["r²SCAN+U single point with electric field gradients (40 atoms, 80 k-points, spin-polarised): 76 s on 16 vCPUs (AMD EPYC).", "r²SCAN+U single point (40 atoms, 80 k-points, spin-polarised): 98 s on 16 vCPUs (AMD EPYC).", "Together these used 46 vCPU-minutes."]}}